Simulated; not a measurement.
{"step": "C2H6* → 2 CH3*", "face": "Ti₅Si₃(0001)", "about": "Part of a network of reactions for the thermal atomic layer deposition of Ti5Si3 on itself. The slab was cut from the crystal at rev-vdW-DF2's lattice (a = 7.444, c = 5.105 Å), and is 7.7 Å thick, with its lowest 53% of atoms held and Si and Ti outermost. In rev-vdW-DF2 it had the lowest surface energy of 13 endings of 3 low-index faces that aren't polar, each in its smallest cell, at chemical potentials midway between those of the film's equilibria with its two neighbouring solids. It's a magnet in rev-vdW-DF2, with up to 0.3 μB on an atom, and the learned potentials that proposed its structures take no spin. In rev-vdW-DF2's tests of this slab with Cl, CO and an adatom, a finer k-mesh than the energies' moved an energy of adsorption by up to 0.005 eV (0.2%), and more held layers by 0.08 eV (3.8%), where the percentages are of those energies' mean size. The moments lie in the slab's held underside, and the calculated crystal has none. They vary by a few μB a cell with the method and the k-mesh, at little cost in energy. r²SCAN+rVV10 would make the clean slab a stronger magnet, and 10 meV an atom lower than without spin, but that state isn't used.", "method": "Plane-wave PAW DFT in our DFT code. rev-vdW-DF2 made the structures and vibrations, from starts that learned potentials proposed, and r²SCAN+rVV10, optB88-vdW and RPBE are single points on those structures. optB88-vdW is close kin to rev-vdW-DF2, so their agreement shows little, and RPBE has no dispersion, so it binds large fragments too weakly. A star marks what is adsorbed. Each fragment is alone in its cell on a clean face, where a film that grows is crowded and rough. Energies are electronic, with no zero-point energy unless they say so. The slab is Ti54Si36, with its lowest 48 atoms held, in a cell of 1.44 nm² by 25 Å, with a dipole correction. Its k-mesh is 2×2 shifted for structures and 3×3 shifted for energies, which are extrapolated from a Gaussian smearing of 0.2 eV. Each energy had a search for lower electronic states. rev-vdW-DF2's also tested for a magnet, and the other methods have spin only where it found one. Wavenumbers are with the slab held still, so by the reduced mass the stretch of a bond to one of its atoms is too low, by up to about half where that atom is much the lighter. Reactants and products are each at their lowest found, and apart, from runs that aren't among those timed here. Free molecules and solids were relaxed in rev-vdW-DF2 too, in cells and meshes of their own, and each method has one cutoff for them and the slab. Atoms count as bonded within 1.22 times the sum of their covalent radii plus 0.1 Å, and hollows of different stacking aren't told apart.", "search": "The learned potential PET-MAD began 18 scans and 40 guesses with the bonds half made, and refined the lowest, which it also tried at 24 other places. Another learned potential climbed from 32 copies of the lowest tops. DFT tried 2 of the lowest paths, and a lower one may exist. Moves between sites and conformers are taken to be faster than the step. One calculator jumped between all these structures, which is the likely cause of any warning on its trajectory's energy.", "known_errors": ["Against 15 barriers of small molecules on Ru, Rh, Ir and NiAl, derived from measurements (three are those of functionals that match molecular beams, one of them RPBE), the mean absolute error was 0.41 eV (46% of the mean size) in rev-vdW-DF2, 0.50 (55%) in r²SCAN+rVV10, 0.35 (39%) in optB88-vdW and 0.16 (18%) in RPBE. On average rev-vdW-DF2 put the 7 from the gas 0.56 eV (77%) too low, the 5 splittings on the surface 0.29 eV (31%) too low and the 3 recombinations 0.28 eV (22%) too high. In rev-vdW-DF2, 29 differences between them of over 0.2 eV (0.87 on average) were 58% off, and 86% had the right sign. So rev-vdW-DF2 missed our pass mark (0.2 eV and 25%, with differences under 50% off and 85% right in sign). RPBE met it. Trends between faces are barely tested. No measured case had a halogen, a precursor or a large ligand, or was on Mo or a silicide.", "A random 162 steps were searched again on PET-MAD alone, about three times as hard and from another seed. In rev-vdW-DF2 its top was over 0.1 eV lower (about 14% of a typical barrier) in 24, and that much higher in 11. Only 10 of the lower ones were converged saddles that lead to the products, and those were at most 0.5 eV lower.", "As a test of the program alone, VASP made r²SCAN+rVV10 single points on the same structures for 1099 steps of smaller fragments without spin. Its barriers differed from our DFT code's by a mean 0.004 eV (0.6% of their mean size), and by at most 0.03."], "outcome": "The top is a saddle that was converged on DFT's forces, with a negative curvature along its mode. DFT relaxations from its two sides gave the structures before and after it. Those could stop at 0.05 eV/Å, so either may be a shelf and no true minimum.", "top_above_the_reactants_eV": {"rev-vdW-DF2": 1.66, "r²SCAN+rVV10": 1.82, "optB88-vdW": 1.7, "RPBE": 1.91, "range": "0.25 eV, 14% of their mean size (0.16 eV without RPBE)"}, "top_above_the_free_molecule_eV": {"rev-vdW-DF2": 1.29, "r²SCAN+rVV10": 1.4, "optB88-vdW": 1.31, "RPBE": 2.04, "range": "0.75 eV, 50% of their mean size (0.11 eV without RPBE)", "signs": "agree"}, "reaction_energy_eV": {"rev-vdW-DF2": -1.85, "r²SCAN+rVV10": -1.99, "optB88-vdW": -1.74, "RPBE": -1.21, "range": "0.78 eV, 46% of their mean size (0.25 eV without RPBE)", "signs": "agree"}, "rates": {"about": "By transition-state theory, at kT/h over the highest in free energy of the top and the two sides, with no tunnelling, diffusion or count of equivalent paths. Where two fragments meet, a constant is per site, and is to be multiplied by both coverages. The adsorbate's atoms vibrate harmonically on a rigid slab, with imaginary modes and those under 50 cm⁻¹ raised to that, which understates the entropy of what is loosely bound.", "°C": [200, 300, 400], "forward": {"rev-vdW-DF2_zero_point_change_to_the_top_eV": -0.18, "rev-vdW-DF2_prefactor_over_the_top_at_300_°C_per_s": "1.6e+12", "log10_rate_constant_per_s": {"rev-vdW-DF2": [-3.7, -0.8, 1.2], "r²SCAN+rVV10": [-5.4, -2.2, 0.0], "optB88-vdW": [-4.1, -1.2, 0.9], "RPBE": [-6.3, -3.0, -0.7], "range": [2.6, 2.2, 1.9], "range_without_RPBE": [1.7, 1.4, 1.2]}}, "backward": {"rev-vdW-DF2_zero_point_change_to_the_top_eV": -0.03, "rev-vdW-DF2_prefactor_over_the_top_at_300_°C_per_s": "1.6e+14", "log10_rate_constant_per_s": {"rev-vdW-DF2": [-23.0, -16.4, -11.8], "r²SCAN+rVV10": [-26.2, -19.0, -14.0], "optB88-vdW": [-22.3, -15.8, -11.3], "RPBE": [-18.8, -13.0, -8.9], "range": [7.4, 6.0, 5.1], "range_without_RPBE": [3.9, 3.2, 2.7]}}, "from_the_gas": {"about": "Of an ideal gas that is trapped at every collision, and then either leaves or takes this step, on 15 sites a nm².", "collisions_per_site_and_s_at_10_Pa": [15000.0, 13000.0, 12000.0], "log10_chance_per_collision": {"rev-vdW-DF2": [-15.1, -12.8, -11.2], "r²SCAN+rVV10": [-16.3, -13.8, -12.0], "optB88-vdW": [-15.3, -13.0, -11.3], "RPBE": [-23.1, -19.4, -16.8], "range": [8.0, 6.6, 5.6], "range_without_RPBE": [1.2, 1.0, 0.8]}}}, "in_rev-vdW-DF2": {"apart": {"C2H6*": "no bond to the slab", "CH3*": "C to 3 Ti"}, "along_the_path": {"before": {"eV_against_the_top_on_the_structures_mesh": -1.46, "parting_C1–C5_Å": 1.53, "bonded": "no bond to the slab"}, "top": {"eV_against_the_top_on_the_structures_mesh": 0.0, "parting_C1–C5_Å": 2.29, "bonded": "C to 3 Ti; H to 1 Ti (×3)"}, "after": {"eV_against_the_top_on_the_structures_mesh": -0.39, "parting_C1–C5_Å": 3.41, "bonded": "C to 3 Ti"}}, "at_the_top": {"bonds_to_the_slab_Å": {"C5–Ti(s)": [2.38, 2.38, 2.38], "H6–Ti(s)": [2.07], "H7–Ti(s)": [2.07], "H8–Ti(s)": [2.07]}, "own_bonds_Å": {"C1–H2": 1.09, "C1–H3": 1.09, "C1–H4": 1.09, "C5–H6": 1.13, "C5–H7": 1.13, "C5–H8": 1.13}, "bader_charge_e": "not given, as its basins were doubtful", "work_function_eV": {"clean": 4.54, "with_it": 4.28}, "d_band_centre_of_the_bonded_atoms_when_clean_eV": 0.95, "moment_of_the_cell_μB": {"clean": 2.07, "with_it": 3.29}, "largest_move_of_a_slab_atom_Å": 0.14, "wavenumbers_cm-1": "646i 77 84 136 240 309 311 457 592 593 888 924 925 1086 1203 1205 1377 1377 2563 2694 2695 2992 3154 3155", "structure_Å": "C1 0.00 0.00 3.72; H2 0.01 1.07 3.93; H3 -0.93 -0.53 3.92; H4 0.93 -0.54 3.92; C5 0.00 0.00 1.44; H6 0.93 0.54 1.78; H7 -0.93 0.54 1.78; H8 0.00 -1.07 1.77; Ti(s) 0.00 -1.74 -0.19; Ti(s) -1.51 0.87 -0.19; Ti(s) 1.51 0.87 -0.19"}}, "notes": ["In RPBE the reactant lies above the free molecule at this structure, so that method's rates here mean little.", "No barrier was sought between the gas and its adsorbed state."], "doubts": ["Some of these results are doubtful; see the notes after them."], "notes_on_the_results": {"doubts": ["C2H6* has no spin in r²SCAN+rVV10, which would make the slab a stronger magnet. Its energy includes rev-vdW-DF2's change with spin less the clean slab's, of -0.01 eV.", "C2H6* had the program's warning on its electronic state: unconfirmed state.", "CH3* has no spin in r²SCAN+rVV10, which would make the slab a stronger magnet. Its energy includes rev-vdW-DF2's change with spin less the clean slab's, of -0.03 eV.", "CH3* had the program's warning on its electronic state: unconfirmed state.", "The top has no spin in r²SCAN+rVV10, which would make the slab a stronger magnet. Its energy includes rev-vdW-DF2's change with spin less the clean slab's, of -0.04 eV.", "The top had the program's warning on its electronic state: unconfirmed state."]}, "run_times": ["a search for a fragment's poses with the learned potential PET-MAD (98 atoms): 375 s on 16 vCPUs (Intel Xeon).", "a search for a step's saddles with the learned potential PET-MAD (98 atoms): 3,063 s on 16 vCPUs (Intel Xeon).", "rev-vdW-DF2 search for a saddle and its ends in our DFT code, with the learned potential PET-MAD choosing the steps, 2 runs (98 atoms): 2,490 to 2,816 s each on 16 vCPUs (AMD EPYC).", "rev-vdW-DF2 relaxation of a slab in our DFT code (90 atoms): 360 s on 16 vCPUs (AMD EPYC).", "rev-vdW-DF2 single point on a slab in our DFT code, with a search for lower electronic states, 5 runs (90 to 98 atoms): 38 to 9,352 s each on 16 vCPUs (AMD EPYC, Intel Xeon).", "r²SCAN+rVV10 single point on a slab in our DFT code, with a search for lower electronic states, 2 runs (90 to 98 atoms): 216 to 334 s each on 16 vCPUs (AMD EPYC, Intel Xeon).", "optB88-vdW single point on a slab in our DFT code, with a search for lower electronic states, 2 runs (90 to 98 atoms): 889 to 1,202 s each on 16 vCPUs (AMD EPYC, Intel Xeon).", "RPBE single point on a slab in our DFT code, with a search for lower electronic states, 2 runs (90 to 98 atoms): 579 to 1,175 s each on 16 vCPUs (AMD EPYC).", "searches for saddles and their ends with a learned potential, and not DFT (98 atoms): 21 s on one shared H100.", "rev-vdW-DF2 force constants of an adsorbate by finite differences in our DFT code, 2 runs (98 atoms): 1,784 to 1,875 s each on 16 vCPUs (Intel Xeon)."]}